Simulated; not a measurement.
{"formula": "MoSi2", "space_group": "P6_222", "property": "point defect", "of": {"defect": "Al on Si's site"}, "method": {"name": "r²SCAN supercell at one k-point, searched from several starting structures in PBEsol, corrected for its size, and set against HSE06's band edges, with the energies of the states that are stable or nearly so from a larger supercell of 162 atoms", "program": "VASP 6.6.1, with our DFT code for the band edges and the permittivity, and pydefect 0.10.1 for the correction", "known_error": "Twenty-four acceptors' levels were 0.26 eV from measured ones on average, and mostly too deep; formation energies were 0.5 eV off for Schottky and Frenkel pairs, nearly all in halides, and a like calculation of neutral oxygen vacancies was 0.8 eV off; those tests had no larger supercell, with which 21 acceptors' error fell from 0.22 to 0.16 eV."}, "notes": ["Charges from +1 to −1 were calculated, in a supercell of 72 atoms whose images lie 10.3 Å apart. There, at one mean-value k-point, away from Γ, VASP relaxed eight defect structures with PBEsol, and then, with r²SCAN, the best at each charge that the defect held. A relaxation stops, often at its first step in the second functional, once it is predicted to gain under 4 meV more in the first or 8 meV in the second, and that gain is counted. One that runs out of steps may have up to 50 meV left. The size correction (after Kumagai and Oba) uses a static permittivity of 47 to 55 by axis.", "Only the nearest neighbours are listed, so longer bonds may be left out.", "The remaining notes are on the crystal's structure and ground state.", "A real form can lie above another if it is made at high pressure or temperature. DFT can also misrank two forms, as r²SCAN puts rutile above anatase, and hcp Co above bcc.", "In an intermetallic compound, boride, carbide or silicide of a transition metal, the gap in r²SCAN can be too wide as well as too narrow."], "caution": "Some of these results are doubtful; see the notes after them.", "values": {"host_band_gap_eV": 0.54, "stable_charges": [0, -1], "transition_levels": [{"charges": "0/-1", "above_valence_band_eV": 0.0, "below_conduction_band_eV": 0.54, "kind": "shallow acceptor"}], "formation_energy_with_fermi_level_at_valence_band_top_eV": {"0": -0.31, "-1": -0.31}, "formation_energy_with_fermi_level_in_mid_gap_eV": -0.58, "growth_for_these_energies": {"favours_the_defect": "most", "chemical_potentials_from_elements_at_0_K_eV": {"Al": -0.06, "Si": -0.01}, "in_equilibrium_with": ["solid Mo₂AlSi₃ (structure by analogy)"]}}, "structure": {"cell": {"a": 4.584, "c": 6.576}, "sites": [["Mo", "3c", 0.5, 0, 0], ["Si", "6i", 0.1639, 0.3278, 0]], "relaxed_in": "r²SCAN", "starting_structure": "a calculated one from the Materials Project"}, "ground_state": {"method": "r²SCAN", "program": "our DFT code", "energy_above_hull_meV_per_atom": 30, "magnetic_order": "none"}, "notes_on_the_results": {"notes": ["Its formation energy is below zero at every Fermi level, so either the crystal takes up this defect in bulk, or a competing phase that would limit it isn't listed.", "Aligned by the mean electrostatic potential, HSE06's valence-band top lies 0.21 eV below r²SCAN's, and its conduction-band bottom 0.17 eV above r²SCAN's, whose gap is 0.16 eV with the supercell's settings. Unless it is said below, a deep level stays put while those edges move, so its depth changes by that edge's shift.", "With r²SCAN, VASP also relaxed the states that are stable or nearly so in a larger supercell, of 162 atoms whose images lie 13.2 Å apart, and corrected them likewise. That changed their energies by +0.01 eV at −1. The results include those changes, while the structures and any other state's energy are the first cell's. Counting from the valence-band top, the first cell alone gave (0/−1) shallow, under 0.01 eV from the valence-band top by a hydrogen-like model.", "The level (0/−1) is shallow: no deeper state of its hole was found by a search that began in PBEsol, and a hydrogen-like model with a calculated band mass of 0.49 free-electron masses binds it by under 0.01 eV.", "At a charge of −1, it has 5 Si at 2.55 to 2.66 Å and 5 Mo at 2.61 to 2.70 Å, where Si had 5 Si at 2.55 to 2.67 Å and 5 Mo at 2.57 to 2.67 Å.", "The remaining notes are on the crystal's structure and ground state.", "The crystal lies 30 meV per atom above another structure of this formula, a measured one (COD 1010282) in space group I4/mmm."]}, "run_times": {"this_property": ["Our DFT code, r²SCAN single point (9 atoms, 100 k-points): 3 s on 4 vCPUs (Intel Xeon 6975P-C).", "Our DFT code, HSE06 single point with band energies (9 atoms, 144 k-points, bands at 1 k-point): 24 s on 16 vCPUs (AMD EPYC).", "Our DFT code, r²SCAN single point with band energies (9 atoms, 245 k-points, bands at 4 k-points): 6 s on 4 vCPUs (AMD EPYC).", "Our DFT code, r²SCAN DFPT Γ-point phonons, permittivity and Born charges with their ground state (9 atoms, 384 k-points, 1,152-point k-mesh for the density and further k-points of its own for the field's response): 2.8 min on 4 vCPUs (Intel Xeon Platinum 8488C).", "pydefect, finite-size charge corrections, 8 runs: 2 s each on 4 vCPUs (AMD EPYC), summing to 16 s.", "Its runs, timed or not, include those on the perfect crystal, and any on an element, but not those behind its hull of competing phases."]}}